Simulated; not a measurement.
{"series": "Capture at the levels of Au_Si in β-Si₃N₄", "what_changes": "the charge", "about": "These values are gathered from the members' own records, and the series may have further members that aren't given here. A pair of members is compared in the methods that have both. The methods disagree on it if two put it in opposite orders, each by more than any stated margin, and it's otherwise too close to tell if one is within that margin. Signs are counted likewise. A percentage is null where the mean size is within the margin. Agreement between methods doesn't show that they're right.", "quantities": [{"quantity": "the level above the valence band, in eV", "methods_and_checks": ["DFT, in supercells of 120 to 224 sites, with the screened hybrid HSE06, r²SCAN with 1/ε∞ of exact exchange (DD-r²SCAN), the middle-range hybrid HISS and plain r²SCAN. Each has its own band edges and its own curves, along the line between the two charges' minima. A small v is a vacancy. HSE06's levels passed their lab check, missing 55 measured ones, mostly in Si, Ge and GaN, by 0.13 eV on average (10% of the gap), while HISS's and r²SCAN's failed it. HSE06's differences within a host missed by 0.14 eV, nearly their own mean size, its only three in oxides were about 0.4 eV too shallow, and no gate oxide or silicon nitride was checked."], "members": [{"member": "(+1/0)", "note": "Its own record has further notes.", "HSE06": 0.35, "DD-r²SCAN": 0.85, "HISS": 0.67, "r²SCAN": 0.01}, {"member": "(0/-1)", "note": "Its own record has further notes.", "HSE06": 1.25, "DD-r²SCAN": 1.75, "HISS": 1.59, "r²SCAN": 0.84}, {"member": "(-2/-3)", "HSE06": 3.39, "DD-r²SCAN": 4.01, "HISS": 4.05, "r²SCAN": 2.74}], "agreement": {"margin": 0.03, "all methods": {"on_each_member's_sign": {"disagree": 0}, "on_each_pair's_order": {"disagree": 0}}, "DD-r²SCAN against HSE06": {"on_each_member's_sign": {"disagree": 0}, "on_each_pair's_order": {"disagree": 0}, "mean_difference": 0.54, "mean_absolute_difference_as_percent_of_the_mean_size": 32.5, "mean_absolute_difference_in_changes_between_members_as_percent_of_their_mean_size": 3.9}, "HISS against HSE06": {"on_each_member's_sign": {"disagree": 0}, "on_each_pair's_order": {"disagree": 0}, "mean_difference": 0.44, "mean_absolute_difference_as_percent_of_the_mean_size": 26.5, "mean_absolute_difference_in_changes_between_members_as_percent_of_their_mean_size": 11.2}, "r²SCAN against HSE06": {"on_each_member's_sign": {"disagree": 0}, "on_each_pair's_order": {"disagree": 0}, "mean_difference": -0.467, "mean_absolute_difference_as_percent_of_the_mean_size": 28.1, "mean_absolute_difference_in_changes_between_members_as_percent_of_their_mean_size": 10.2}}}, {"quantity": "the mean of the two charges' relaxation energies, in eV", "methods_and_checks": ["DFT, in supercells of 120 to 224 sites, with the screened hybrid HSE06, r²SCAN with 1/ε∞ of exact exchange (DD-r²SCAN), the middle-range hybrid HISS and plain r²SCAN. Each has its own band edges and its own curves, along the line between the two charges' minima. A small v is a vacancy. These missed their lab check: 20 in HSE06, mostly in GaN, were too large by 0.17 eV on average (53% of their mean), as an offset and not a factor, though changes within a host were good to 28%."], "members": [{"member": "(+1/0)", "note": "Its own record has further notes. r²SCAN's rests on an extended curve.", "HSE06": 0.56, "DD-r²SCAN": 0.62, "HISS": 0.66, "r²SCAN": 0.39}, {"member": "(0/-1)", "note": "Its own record has further notes.", "HSE06": 0.61, "DD-r²SCAN": 0.63, "HISS": 0.66, "r²SCAN": 0.54}, {"member": "(-2/-3)", "HSE06": 0.93, "DD-r²SCAN": 0.96, "HISS": 0.96, "r²SCAN": 0.93}], "agreement": {"margin": 0.03, "all methods": {"on_each_member's_sign": {"disagree": 0}, "on_each_pair's_order": {"disagree": 0}}, "DD-r²SCAN against HSE06": {"on_each_member's_sign": {"disagree": 0}, "on_each_pair's_order": {"disagree": 0}, "mean_difference": 0.0367, "mean_absolute_difference_as_percent_of_the_mean_size": 5.2, "mean_absolute_difference_in_changes_between_members_as_percent_of_their_mean_size": 10.8}, "HISS against HSE06": {"on_each_member's_sign": {"disagree": 0}, "on_each_pair's_order": {"disagree": 0}, "mean_difference": 0.06, "mean_absolute_difference_as_percent_of_the_mean_size": 8.6, "mean_absolute_difference_in_changes_between_members_as_percent_of_their_mean_size": 18.9}, "r²SCAN against HSE06": {"on_each_member's_sign": {"disagree": 0}, "on_each_pair's_order": {"disagree": 0}, "mean_difference": -0.08, "mean_absolute_difference_as_percent_of_the_mean_size": 11.4, "mean_absolute_difference_in_changes_between_members_as_percent_of_their_mean_size": 45.9}}}, {"quantity": "the classical barrier to capturing a hole, in eV, where the level is in the gap and the curves give one under 2.5", "methods_and_checks": ["DFT, in supercells of 120 to 224 sites, with the screened hybrid HSE06, r²SCAN with 1/ε∞ of exact exchange (DD-r²SCAN), the middle-range hybrid HISS and plain r²SCAN. Each has its own band edges and its own curves, along the line between the two charges' minima. A small v is a vacancy. These missed their lab check: half of 16 in HSE06 were 0.12 to 2.3 eV where the measured activation energy is under 0.09, so a high one doesn't show that the real capture is slow."], "members": [{"member": "(+1/0)", "note": "Its own record has further notes.", "HSE06": 0.01, "DD-r²SCAN": 0.04, "HISS": 0.0, "r²SCAN": 0.09}, {"member": "(0/-1)", "note": "Its own record has further notes. HSE06's, DD-r²SCAN's, HISS's and r²SCAN's rest on an extended curve.", "r²SCAN": 0.07}, {"member": "(-2/-3)", "note": "HSE06's is not found, as too few points count. r²SCAN's rests on an extended curve."}]}]}